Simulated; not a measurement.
{"formula": "NiPd2Cu", "space_group": "R-3m", "property": "magnetic ground state among collinear orders", "method": {"name": "r²SCAN", "program": "dft", "known_error": "On metals of V to Ni other than oxides and halides in our tests, it told rightly whether a magnet has a net moment or is an antiferromagnet in 82 of 96, made strong magnets' net moments 14% too large on average, and gave moments to 13 of 22 that have no magnetic order. Its competing phases and elements may have used any of our builds. Put on one zero, their energies agreed within 0.13 meV per atom in nine of ten, but about one magnetic run in fifty ended in another state."}, "notes": ["The moments are spins alone, and a site's is that within a sphere whose radius is about 0.4 of its atom's shortest bond.", "Moments that are too large can reverse the polarisation's sign, as they do in iron.", "In our tests r²SCAN made most magnetic metals' net moments too large, a few by over half. A weak moment can be several times too large, and even a large one may not be real."], "caution": "Some of these results are doubtful; see the notes after them.", "structure": {"cell": {"a": 2.703, "c": 25.176}, "sites": [["Ni", "3a", 0, 0, 0], ["Pd", "6c", 0, 0, 0.251], ["Cu", "3b", 0, 0, 0.5]], "relaxed_in": "r²SCAN", "starting_structure": "a calculated one from the Alexandria database"}, "values": {"magnetic_order": "ferromagnetic", "kind_of_order_is_decided_in_this_method": true, "net_moment_μB_per_formula_unit": 1.33, "magnetisation_T": 0.29, "site_moments_μB": {"Ni": 1.07, "Pd": 0.17}, "spin_polarisation_at_fermi_level_percent": -61, "list_of_orders": [{"order": "parallel spins", "energy_meV_per_magnetic_atom": 0}, {"order": "spins opposed in none of the Ni–Ni pairs at 2.70 Å and all at 8.56 Å", "energy_meV_per_magnetic_atom": 13.0}, {"order": "spins opposed in 1/3 of the Ni–Ni pairs at 2.70 Å and 1/6 at 8.56 Å", "energy_meV_per_magnetic_atom": 59}, {"order": "spins opposed in 1/3 of the Ni–Ni pairs at 2.70 Å and 5/6 at 8.56 Å", "energy_meV_per_magnetic_atom": 62}]}, "ground_state": {"method": "r²SCAN", "program": "dft", "energy_above_hull_meV_per_atom": 59}, "notes_on_the_results": {"notes": ["By their coarse meshes of k-points, the list's energies can be several meV off.", "The polarisation is averaged over about 0.1 eV, and is negative since it favours the minority spin.", "Another structure of this formula, one built by analogy with a form of MnPd₂Cu, in space group Fm-3m, lies 14 meV per atom below the crystal.", "This is the lowest state found from eight collinear starts. The list's distances and energies, per Ni, are from rougher runs with fewer k-points, on the structure relaxed from parallel spins. With the two compared states relaxed and with the full k-points, the best other state lies 17.2 meV per Ni higher. The list leaves out further states, from +75 up."]}}